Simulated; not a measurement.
{"formula": "LiCu3O2", "space_group": "Ibam", "property": "relaxed structure and formation energy", "method": {"name": "r²SCAN", "program": "dft", "known_error": "On oxides and halides in our tests, it missed measured formation enthalpies by 0.07 eV per atom and volumes by 1% on average. Its competing phases and elements may have used any of our builds. Put on one zero, their energies agreed within 0.13 meV per atom in nine of ten, but about one magnetic run in fifty ended in another state."}, "notes": ["A learned potential took the relaxation's first steps, and DFT finished it. No distortion of lower symmetry was looked for, except any that an order of spins or orbitals brings, so the crystal may be unstable against one.", "The hull is built from a list of measured and predicted phases of these elements, in the same method. Most of those were relaxed by a learned potential and then loosely by DFT, which in a few left the potential's cell as it was.", "In our tests the cohesive energies of 22 transition metals missed by 0.4 eV per atom on average, and a compound carries its elements' errors in proportion.", "A label such as Cu1 counts that element's sites, in the structure's order.", "The formation energy is relative to bcc Li, fcc Cu and O₂ molecules.", "Our list of phases has no other structure of this formula, so none was compared.", "r²SCAN binds monovalent Cu in oxides too weakly against divalent Cu and the metal, by about 0.1 eV for each Cu atom in our test against measurement. So it makes Cu₂O unstable against CuO and Cu, though the real one is stable.", "r²SCAN puts Cu's and Ag's filled d levels too high, so such a compound's gap is typically 0.8 to 1.5 eV too narrow, and can close."], "structure": {"cell": {"a": 5.575, "b": 9.06, "c": 5.198}, "sites": [["Li", "4a", 0, 0, 0.25], ["Cu", "4d", 0.5, 0, 0], ["Cu", "8e", 0.25, 0.25, 0.25], ["O", "8j", 0.2067, 0.1047, 0]], "relaxed_in": "r²SCAN", "before_relaxation": {"source": "a calculated one, made by putting other elements into a structure from the Materials Project or the Crystallography Open Database and relaxing it with the learned potential PET-OMat", "space_group": "Ibam", "cell": {"a": 5.625, "b": 9.185, "c": 5.224}, "sites": [["Li", "4a", 0, 0, 0.25], ["Cu", "4d", 0.5, 0, 0], ["Cu", "8e", 0.25, 0.25, 0.25], ["O", "8j", 0.207, 0.1043, 0]]}}, "values": {"formation_energy_eV_per_atom": -0.908, "energy_above_hull_meV_per_atom": 13, "cohesive_energy_eV_per_atom": 4.06, "band_gap_eV": 0.94, "gap_is_direct": true, "least_direct_gap_eV": 0.94, "density_g_per_cm3": 5.81, "volume_Å3_per_atom": 10.94, "magnetic_order": "none", "dimensions_of_bonding": 3, "is_polar": false, "nearest_neighbours_Å": {"Cu–O": 1.87, "Li–O": 1.98}, "neighbours": {"Li": "4 O at 1.98 Å [LiO₄ tetrahedron, angles 98 to 123°]", "Cu1": "2 O at 1.89 Å (180° apart) and 2 Cu at 2.60 Å", "Cu2": "2 O at 1.87 Å (180° apart), 4 Cu (2 at 2.60 and 2 at 2.79 Å) and 2 Li at 2.66 Å", "O": "3 Cu (2 at 1.87 and 1 at 1.89 Å) and 2 Li at 1.98 Å [OCu₃Li₂ square pyramid]"}, "shortest_distances_of_other_pairs_Å": {"Li–Li": 2.6}, "lowest_mixture_of_other_formulas": [{"formula": "LiCu2O2", "space_group": "Pnma", "share_of_atoms": 0.833, "formation_energy_eV_per_atom": -1.105, "structure_is_from": "the Materials Project"}, {"formula": "Cu", "share_of_atoms": 0.167}], "energy_above_that_mixture_meV_per_atom": 13}, "notes_on_the_results": {"notes": ["Through its 4 O, Li shares edges with 2 Li. That count leaves out Cu.", "The relaxed crystal is itself among the listed phases, one built by analogy with a form of LiAg₃O₂.", "No moments survive from a start with parallel spins.", "The band gap is direct, at Γ."]}, "run_times": {"relaxation_and_ground_state": ["r²SCAN single point, 3 runs (12 atoms): from 10 s (288 k-points) to 16 s (72 k-points, spin-polarised) on 4 vCPUs, summing to 39 s.", "r²SCAN relaxation (12 atoms, 144 k-points, 5 steps): 9 s on 4 vCPUs (AMD EPYC).", "r²SCAN single point with band energies (12 atoms, 180 k-points, bands at 169 k-points): 9 s on 16 vCPUs (Intel Xeon).", "r²SCAN single point with band energies (12 atoms, 180 k-points, bands at 4 k-points): 10 s on 4 vCPUs (Intel Xeon).", "Together these used 6.3 vCPU-minutes."]}}